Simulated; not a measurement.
{"subject": "InGaZnO₄ with Sn on 6.25% of the Ga sites (7.7×10²⁰ cm⁻³)", "series": ["Dopants on 6.25% of the Ga sites of InGaZnO₄ (7.7×10²⁰ cm⁻³)", "Sn on Ga in InGaZnO₄"], "host": {"name": "InGaZnO₄", "space_group": "R3m", "conventional_vectors_ang": {"a": [-1.655, 2.867, 0.0], "b": [3.311, 0.0, 0.0], "c": [0.0, 0.0, -25.765]}, "about": "Its lattice was relaxed beforehand in our DFT code, with r²SCAN. It's a crystal with its Ga and Zn in separate layers. Real IGZO has those mixed, and in transistors is mostly amorphous.", "conduction_edge_at": "Γ", "valence_edge_at": "0.33 of the way from Γ to Z"}, "cell": {"about": "One neutral dopant in a periodic cell with the undoped lattice, so the dopants form an ordered array, all of them substitutional, with no pairs, clusters or compensating defects. It doesn't show whether so much can be dissolved, or how much of it would be active in a real sample. In particular, one neutral dopant can't form a negative DX centre by taking another's electron.", "formula": "Zn16In16Ga15O64Sn", "nearest_dopants_apart_ang": 11.5, "vectors_ang": [[-6.621, 3.823, 8.588], [6.621, 3.823, 8.588], [0.0, 7.646, -8.588]]}, "structure": {"method": "r²SCAN in VASP 6.6.1 (our patched build), on a k-mesh of 3×3×3, through Γ, with our own optimiser. PBEsol first relaxed 6 starts with no symmetry in a cell of 63 atoms: the dopant on its site, with its neighbours moved out or in, with a bond broken in either of two ways, and shaken. r²SCAN then relaxed the lowest few there, each with the symmetry that it nearly had, and the best once more with no symmetry and a bond stretched. The lowest, and up to three others that might be lower at this concentration, were then relaxed in this cell. A form with less symmetry is taken only if it's lower by about 0.03 eV. In r²SCAN, a dopant whose valence differs from the replaced atom's began with a moment, and unless one is given lost it, or was lower without it. A hybrid's own relaxation, which wasn't run, might trap a carrier that this leaves free.", "site": "Ga site, beside 5 O", "point_group": "3m", "keeps_the_site's_symmetry": true, "dopant's_move_ang": 0.02, "bonds_ang": ["O 1.999", "O 1.999", "O 1.999", "O 2.020", "O 2.039"], "the_replaced_atom's_bonds_ang": ["O 1.911", "O 1.911", "O 1.911", "O 1.954", "O 1.971"], "atoms_near_the_dopant_ang": ["Sn 0.000 0.000 0.000", "O -1.731 0.999 -0.011", "O 0.000 -1.999 -0.011", "O 1.731 0.999 -0.011", "O 0.000 0.000 2.020", "O 0.000 0.000 -2.039", "Zn -1.713 0.989 -2.567", "Zn 0.000 -1.978 -2.568", "Zn 1.713 0.989 -2.568", "Ga 1.673 2.919 0.021", "Ga -1.692 -2.908 0.021", "Ga -1.673 2.919 0.021", "Ga -3.364 -0.011 0.021", "Ga 1.691 -2.908 0.021", "Ga 3.364 -0.011 0.021", "In -1.677 0.968 3.103", "In 0.000 -1.937 3.103", "In 1.677 0.968 3.103", "O 0.000 3.832 -0.001", "O -3.319 -1.916 -0.001", "O 3.319 -1.916 -0.001", "O 1.650 2.857 1.971", "O -1.649 -2.857 1.971", "O -1.650 2.857 1.971", "O -3.299 0.000 1.971", "O 1.649 -2.857 1.971", "O 3.299 0.000 1.971", "O 1.658 2.874 -1.952", "O -1.660 -2.873 -1.952", "O -1.658 2.874 -1.952", "O 1.660 -2.873 -1.952", "O 3.318 -0.001 -1.952", "O -3.318 -0.001 -1.952"]}, "lattice_strain": {"method": "r²SCAN in VASP 6.6.1 (our patched build): the doped cell's stress, less the undoped cell's and corrected for the plane waves' cutoff and the forces left on its atoms, over the host's stiffness. This is the strain that would free the cell, to first order, averaged over the dopant's orientations. It includes the free carriers' own effect. The bands below are at the undoped lattice, and the gap's further change is the undoped host's under this strain, in r²SCAN.", "known_error": "Against measured lattices, for 17 dopants in Si, Ge, diamond, GaAs, GaSb and two oxides, the median error in the strain over the dopants' density was 0.25 Å³, or 9%, with every sign right, which passed our check. In those oxides, Nb's in SrTiO₃ was 1% too large, and Sn's in In₂O₃ 37% too small. It has no layered host.", "mean_linear_strain_percent": 0.312, "by_axis_percent": {"across c": 0.358, "along c": 0.218}, "linear_strain_over_the_dopants'_density_ang3": 4.06, "gap's_further_change_eV": -0.034}, "bands": {"method": "Each method is a self-consistent run in VASP 6.6.1 (our patched build) on the structure above, with a Gaussian smearing of 0.08 eV and no spin–orbit coupling. Our own script unfolds its orbitals by projecting them on the host's Bloch states. A doped cell's band edge is where most of the weight of the host's edge state has gone, so the dopant's own states may lie in the gap beyond it. Where the dopant splits degenerate states, an edge or valley is the mean of those that fold onto one k-point of the cell. Changes are from the same cell with no dopant, and an edge's own shift is against the mean potential at the cores of the host's atoms beyond the dopant's neighbours. A share on an atom is that of the weight within all the atoms' spheres. Carriers count as free where over half of their orbital (or 35%, if that gives a whole number of them) lies on the host's few states nearest the edge, or nearly all on its nearest dozen, and the edge itself holds some. Two filled orbitals that share one such state evenly count as one. The plane waves reach 430 eV, with the PAW files Ga_d_GW, In_d_GW, O_GW, Sn_d and Zn_GW. The undoped host's Fermi surface for that many carriers comes from fine k-meshes of its primitive cell, in the same method, at 0 K, and gives the rigid bands' values. The unfolded band's shift and slope at one pair of k-points then give the values with the dopant, and those with the same carriers in a uniform background in its place. Those points lie away from the array's Bragg planes, on HSE06's surface for the nearest of 0.5, 1, 2 or 3 carriers in the cell. An ordered array also slows an orbital just by mixing in the host's states that it folds nearby, as a random alloy wouldn't. So the slope is divided by that which the same mixture of up to 14 of the nearest would have in the rigid bands. The Fermi level and the edges keep the array's repulsion between those states, except among nearly level ones, whose mean is taken. The optical mass is ne²/ε₀ωp², with ωp unscreened, so a measured plasma edge lies lower by about √ε∞. It has no enhancement by phonons. None of these functionals has the carriers' dynamical screening, which narrows a real doped crystal's gap, and only the hybrid has part of their exchange. The absorption edge is the lowest vertical transition that the carriers don't block, whether or not it's allowed, with no excitons or band tails. The band that holds no carriers is taken to shift as its edge does. The array folds host states near the conduction edge onto each other, and the dopant's self-consistent potential mixes them. The scattering potential is the root-mean-square matrix element between those that first become nearly level, about 1.09 eV from the edge and 0.60 Å⁻¹ apart, times the cell's volume. Where a second band is nearly level at the same wavevector, the mean includes the element with it too, which may be zero by symmetry. In the Born approximation the rate of scattering between them goes as its square. It isn't a mobility, and says nothing of scattering between other states. It's left out where the dopant mixes them strongly with further levels.", "known_error": "The masses missed our check against measured plasma energies: for 10 pairs of host and dopant, HSE06's median error was 32%, and the meta-GGAs' 19 to 34%. In HSE06, Mo in In₂O₃ got no mass, and counts as a miss. P in Ge was within 1%, Sn in In₂O₃ about 10% too light, C in GaAs 45% too heavy, and Nb in SrTiO₃ 65% too light. Two labs' masses for Al in ZnO themselves differ by a factor of 1.8. The rise of the absorption edge, or of the Fermi level over the valence edge, missed our check: for 10 donors in oxides and GaN, HSE06's was always above the measured one, by a median of 0.24 eV, or 82%, and the meta-GGAs' by 0.23 to 0.29 eV. It had the right order in 39 of the 41 pairs of one lab's samples that differ by over 0.05 eV. The gap's narrowing by carriers missed our check: for Si in β-Ga₂O₃ and Zn in GaAs, HSE06 gave only about 12% of that inferred from measurements, and the meta-GGAs about 5%. In our tests on F in ZnO and Al in Si, a cutoff of 620 eV with finer grids moved the meta-GGAs' change of gap, Fermi level and mass by at most 1%. For Al in 54 atoms of Si, a finer k-mesh moved HSE06's by 3%, 1% and under 1%. The array's shape matters. For 147 dopants in two shapes of cell, scaled to one concentration, r²SCAN's change of gap differed by a median of 0.012 eV (28% of it), and for one in ten by over 0.04 eV, or more than its own size. Between two shapes of cell, for 120 donors and acceptors in r²SCAN, the dopant's effect on the Fermi level differed by a median of 0.006 eV (2% of its depth), and for one in ten by over 0.04 eV (9%). Its effect on the mass differed by under 4% of the mass for nine in ten.", "r²SCAN, a meta-GGA": {"k_mesh": "3×3×3, through Γ", "spin": "It was run without spin.", "outcome": "Each dopant gives 1 free electron to the host's conduction band, or 7.7×10²⁰ cm⁻³.", "undoped_gap_eV": 1.746, "gap_change_eV": -0.095, "conduction_edge": {"shift_eV": -0.114, "weight_kept_percent": 98, "on_the_dopant_percent": 3.1}, "valence_edge": {"shift_eV": -0.018, "weight_kept_percent": 97, "on_the_dopant_percent": 0.0}, "free_electrons": {"with_the_dopant": {"fermi_level_above_the_conduction_edge_eV": 0.98, "fermi_level_above_the_valence_edge_eV": 2.631, "absorption_edge's_rise_eV": 0.886, "optical_mass_in_electron_masses": 0.39, "unscreened_plasma_energy_eV": 1.65}, "undoped_in_a_uniform_background": {"gap_change_eV": -0.001, "fermi_level_above_the_conduction_edge_eV": 1.003, "absorption_edge's_rise_eV": 1.003, "optical_mass_in_electron_masses": 0.389, "unscreened_plasma_energy_eV": 1.65}, "undoped_with_rigid_bands": {"fermi_level_above_the_conduction_edge_eV": 1.0, "absorption_edge's_rise_eV": 1.001, "optical_mass_in_electron_masses": 0.39, "optical_mass_by_axis": {"across c": 0.388, "along c": 0.394}, "unscreened_plasma_energy_eV": 1.65, "states_at_the_fermi_level_per_eV_cm3": 1.5e+21}}, "band_at_the_fermi_surface": {"slope_over_the_undoped_band's": 1.0, "with_only_the_seven_nearest_put_down_to_the_array": 0.99, "with_the_array's_own_slowing": 0.94, "weight_kept_percent": 93, "on_the_dopant_percent": 4.6, "mostly_in_its_shell": "s", "on_the_replaced_atom_when_undoped_percent": 1.0}, "scattering_potential_for_electrons_eV_ang3": 140.0}, "TASK, a meta-GGA made for band gaps": {"k_mesh": "3×3×3, through Γ", "spin": "It was run without spin.", "outcome": "Each dopant gives 1 free electron to the host's conduction band, or 7.7×10²⁰ cm⁻³.", "undoped_gap_eV": 2.672, "gap_change_eV": -0.151, "conduction_edge": {"shift_eV": -0.171, "weight_kept_percent": 97, "on_the_dopant_percent": 4.3}, "valence_edge": {"shift_eV": -0.02, "weight_kept_percent": 97, "on_the_dopant_percent": 0.0}, "free_electrons": {"with_the_dopant": {"fermi_level_above_the_conduction_edge_eV": 0.878, "fermi_level_above_the_valence_edge_eV": 3.399, "absorption_edge's_rise_eV": 0.73, "optical_mass_in_electron_masses": 0.402, "unscreened_plasma_energy_eV": 1.62}, "undoped_in_a_uniform_background": {"gap_change_eV": -0.023, "fermi_level_above_the_conduction_edge_eV": 0.925, "absorption_edge's_rise_eV": 0.905, "optical_mass_in_electron_masses": 0.398, "unscreened_plasma_energy_eV": 1.63}, "undoped_with_rigid_bands": {"fermi_level_above_the_conduction_edge_eV": 0.918, "absorption_edge's_rise_eV": 0.921, "optical_mass_in_electron_masses": 0.401, "optical_mass_by_axis": {"across c": 0.396, "along c": 0.413}, "unscreened_plasma_energy_eV": 1.62, "states_at_the_fermi_level_per_eV_cm3": 1.5e+21}}, "band_at_the_fermi_surface": {"slope_over_the_undoped_band's": 1.0, "with_only_the_seven_nearest_put_down_to_the_array": 0.98, "with_the_array's_own_slowing": 0.88, "weight_kept_percent": 87, "on_the_dopant_percent": 7.4, "mostly_in_its_shell": "s", "on_the_replaced_atom_when_undoped_percent": 1.1}, "scattering_potential_for_electrons_eV_ang3": 190.0}, "LAK, a meta-GGA made for gaps and bonding": {"k_mesh": "3×3×3, through Γ", "spin": "It was run without spin.", "outcome": "Each dopant gives 1 free electron to the host's conduction band, or 7.7×10²⁰ cm⁻³.", "undoped_gap_eV": 1.978, "gap_change_eV": -0.085, "conduction_edge": {"shift_eV": -0.104, "weight_kept_percent": 98, "on_the_dopant_percent": 3.4}, "valence_edge": {"shift_eV": -0.019, "weight_kept_percent": 97, "on_the_dopant_percent": 0.0}, "free_electrons": {"with_the_dopant": {"fermi_level_above_the_conduction_edge_eV": 0.95, "fermi_level_above_the_valence_edge_eV": 2.843, "absorption_edge's_rise_eV": 0.867, "optical_mass_in_electron_masses": 0.393, "unscreened_plasma_energy_eV": 1.64}, "undoped_in_a_uniform_background": {"gap_change_eV": 0.01, "fermi_level_above_the_conduction_edge_eV": 0.973, "absorption_edge's_rise_eV": 0.984, "optical_mass_in_electron_masses": 0.393, "unscreened_plasma_energy_eV": 1.64}, "undoped_with_rigid_bands": {"fermi_level_above_the_conduction_edge_eV": 0.971, "absorption_edge's_rise_eV": 0.973, "optical_mass_in_electron_masses": 0.393, "optical_mass_by_axis": {"across c": 0.39, "along c": 0.399}, "unscreened_plasma_energy_eV": 1.64, "states_at_the_fermi_level_per_eV_cm3": 1.5e+21}}, "band_at_the_fermi_surface": {"slope_over_the_undoped_band's": 1.0, "with_only_the_seven_nearest_put_down_to_the_array": 0.99, "with_the_array's_own_slowing": 0.94, "weight_kept_percent": 93, "on_the_dopant_percent": 4.9, "mostly_in_its_shell": "s", "on_the_replaced_atom_when_undoped_percent": 1.0}, "scattering_potential_for_electrons_eV_ang3": 140.0}, "no_result": {"HSE06": "It wasn't run in this cell."}, "agreement": "The methods agree on the number of free carriers. At the undoped lattice the gap narrows in r²SCAN, TASK and LAK. Against the rigid bands', the optical mass changes by no more than 8% in r²SCAN, TASK and LAK."}, "run_times": ["PBEsol relaxation of a doped cell in VASP, 6 runs (63 atoms): 180 to 558 s each on 8 vCPUs (AMD EPYC).", "r²SCAN relaxation of a doped cell in VASP, 4 runs (63 to 112 atoms): 1,730 to 5,613 s each on 32 vCPUs (AMD EPYC).", "r²SCAN bands of the doped cell in VASP (112 atoms): 1,630 s on 32 vCPUs (AMD EPYC).", "r²SCAN bands of the undoped cell in VASP (112 atoms): 1,329 s on 32 vCPUs (Intel Xeon).", "r²SCAN bands of the undoped cell with carriers in a uniform background in VASP (112 atoms): 1,928 s on 32 vCPUs (AMD EPYC).", "TASK bands of the doped cell in VASP (112 atoms): 4,412 s on 32 vCPUs (AMD EPYC).", "TASK bands of the undoped cell in VASP (112 atoms): 3,031 s on 32 vCPUs (AMD EPYC).", "TASK bands of the undoped cell with carriers in a uniform background in VASP (112 atoms): 2,335 s on 32 vCPUs (AMD EPYC).", "LAK bands of the doped cell in VASP (112 atoms): 1,917 s on 32 vCPUs (AMD EPYC).", "LAK bands of the undoped cell in VASP (112 atoms): 1,080 s on 32 vCPUs (Intel Xeon).", "LAK bands of the undoped cell with carriers in a uniform background in VASP (112 atoms): 1,717 s on 32 vCPUs (AMD EPYC).", "r²SCAN stress of the doped cell in VASP (112 atoms): 2,192 s on 32 vCPUs (Intel Xeon).", "r²SCAN stress of the undoped cell in VASP (112 atoms): 1,818 s on 32 vCPUs (AMD EPYC)."]}